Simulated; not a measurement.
{"material": "amorphous Ti₀.₉Al₀.₁O₁.₆₇N₀.₁₉ on GaN", "family": "amorphous insulators on GaN and silicon carbide", "design": {"channel": "GaN", "host": "Ti", "guest": "Al", "share": 0.1, "nitrogen": 0.1}, "what": "one periodic stack of amorphous Ti₀.₉Al₀.₁O₁.₆₇N₀.₁₉ and GaN(0001), with two interfaces", "formula": "Al4Ga120Ti36H18N128O75", "method": "Quenched from the melt with the learned potential PET-MAD, and partly relaxed in r²SCAN with the channel's inner planes held. The barriers use this stack's line-up, HSE06 edges for the channel, and dielectric-dependent PBE0 edges for the vibrating glass. The channel is two mirrored halves, whose backs are capped with hydrogen and face each other across a gap.", "check_against_measurements": {"summary": "Barriers for holes were compared with 18 photoemission values from three groups, mostly of simple oxides on GaN. A change of insulator within one group's values was 0.63 eV off, against 1.03 eV for predicting no change, but among the metal oxides alone it was hardly better than predicting no change. Barriers for electrons failed the same check (1.6 eV off, no better than no change), and oxynitrides, the interface's own dipole and the other properties are unchecked.", "properties": {"barrier for holes": {"bar": "missed, with an error in a change of 0.63 eV, where 0.5 was allowed and predicting no change gives 1.03", "least_change_taken_as_resolved": "0.65 eV"}}, "failed": {"barrier for electrons": "an error in a change of 1.63 eV, against a bar of 0.50 and 1.60 for predicting no change"}}, "known_limit": "Against 12 measured cases on GaN and SiC, ten of this method's conduction edges were within about 0.8 eV, as often high as low. MgO's was about 3 eV too low, and that of an oxide of Al and Ti 1.5 eV too high. So a change in the barrier for electrons between insulators was no better than predicting none.", "caveats": ["By our own rule, a cell is partly crystallised if its cations' strongest Bragg peak is over half a perfect crystal's. Glassy ones have 0.15 to 0.4 of it, and some lie between.", "The hybrid's gaps of these glasses can miss those of real films by about 2 eV either way. Silica's is 9.9 eV against a measured 8.9 (Afanas'ev and Stesmans, 2000), and MgO's barriers on GaN are 2.3 eV for holes and 0.1 for electrons, against a measured 1.2 and 2.8 (Supardan and colleagues, 2019)."], "why_null": "On GaN, this method put the conduction edge about 3 eV too low for MgO, and 1.5 eV too high for an oxide of Al and Ti, so it gives no barrier for electrons for insulators like those.", "against_photoemission": "This very pair wasn't compared. In the check's TiO₂ on GaN, the insulator's conduction edge over the channel's valence edge is 0.53 eV above one group's measured value, and the barrier for holes is 0.34 eV above one group's measured value. Nitrogen moves the valence edge, and this design may miss by another amount.", "quench_ps": 13.8, "partly_crystallised": false, "strongest_bragg_peak_of_the_cations": 0.292, "barriers_ev": {"electrons": null, "holes": 0.472}, "r2scan_gap_at_one_k_point_ev": 2.292, "largest_force_left_ev_angstrom": 0.118, "structure_from_learned_potential": {"lattice_angstrom": [[9.567, 5.524, 0.0], [-9.567, 5.524, 0.0], [0.0, 0.0, 45.615]], "sites_fractional": [["Ga", 0.9938, 0.4956, 0.6152], ["Ga", 0.1631, 0.8333, 0.6147], ["Ga", 0.9955, 0.9942, 0.6143], ["Ga", 0.1645, 0.3348, 0.6149], ["Ga", 0.3345, 0.6647, 0.6138], ["Ga", 0.336, 0.1643, 0.6163], ["Ga", 0.4966, 0.4972, 0.6152], ["Ga", 0.6658, 0.8328, 0.6143], ["Ga", 0.4952, 0.9932, 0.6147], ["Ga", 0.6662, 0.3375, 0.615], ["Ga", 0.8369, 0.6644, 0.6133], ["Ga", 0.8332, 0.1656, 0.6149], ["N", 0.1644, 0.6645, 0.6028], ["N", 0.3318, 0.9984, 0.6006], ["N", 0.1662, 0.165, 0.6035], ["N", 0.332, 0.4974, 0.6], ["N", 0.4997, 0.8309, 0.5997], ["N", 0.4972, 0.3316, 0.6007], ["N", 0.6665, 0.6644, 0.6024], ["N", 0.8319, 0.9992, 0.6003], ["N", 0.6637, 0.1655, 0.6031], ["N", 0.8319, 0.4969, 0.5993], ["N", 0.9995, 0.8329, 0.5992], ["N", 0.9977, 0.3314, 0.6003], ["Ga", 0.1661, 0.6663, 0.5587], ["Ga", 0.3331, 0.0001, 0.5582], ["Ga", 0.1671, 0.1666, 0.5591], ["Ga", 0.3333, 0.4994, 0.5578], ["Ga", 0.5001, 0.8332, 0.5576], ["Ga", 0.4995, 0.333, 0.5583], ["Ga", 0.6665, 0.6661, 0.5586], ["Ga", 0.8333, 0.0001, 0.5579], ["Ga", 0.6663, 0.1667, 0.5589], ["Ga", 0.8332, 0.4993, 0.5575], ["Ga", 0.0002, 0.8335, 0.5574], ["Ga", 0.9998, 0.3332, 0.558], ["N", 0.0, 0.5, 0.5441], ["N", 0.1667, 0.8333, 0.5441], ["N", 0.0, 0.0, 0.5441], ["N", 0.1667, 0.3333, 0.5441], ["N", 0.3333, 0.6667, 0.5441], ["N", 0.3333, 0.1667, 0.5441], ["N", 0.5, 0.5, 0.5441], ["N", 0.6667, 0.8333, 0.5441], ["N", 0.5, 0.0, 0.5441], ["N", 0.6667, 0.3333, 0.5441], ["N", 0.8333, 0.6667, 0.5441], ["N", 0.8333, 0.1667, 0.5441], ["Ga", 0.0, 0.5, 0.5012], ["Ga", 0.1667, 0.8333, 0.5012], ["Ga", 0.0, 0.0, 0.5012], ["Ga", 0.1667, 0.3333, 0.5012], ["Ga", 0.3333, 0.6667, 0.5012], ["Ga", 0.3333, 0.1667, 0.5012], ["Ga", 0.5, 0.5, 0.5012], ["Ga", 0.6667, 0.8333, 0.5012], ["Ga", 0.5, 0.0, 0.5012], ["Ga", 0.6667, 0.3333, 0.5012], ["Ga", 0.8333, 0.6667, 0.5012], ["Ga", 0.8333, 0.1667, 0.5012], ["N", 0.1667, 0.6667, 0.4872], ["N", 0.3333, 1.0, 0.4872], ["N", 0.1667, 0.1667, 0.4872], ["N", 0.3333, 0.5, 0.4872], ["N", 0.5, 0.8333, 0.4872], ["N", 0.5, 0.3333, 0.4872], ["N", 0.6667, 0.6667, 0.4872], ["N", 0.8333, 1.0, 0.4872], ["N", 0.6667, 0.1667, 0.4872], ["N", 0.8333, 0.5, 0.4872], ["N", 0.0, 0.8333, 0.4872], ["N", 1.0, 0.3333, 0.4872], ["Ga", 0.1667, 0.6667, 0.4443], ["Ga", 0.3333, 1.0, 0.4443], ["Ga", 0.1667, 0.1667, 0.4443], ["Ga", 0.3333, 0.5, 0.4443], ["Ga", 0.5, 0.8333, 0.4443], ["Ga", 0.5, 0.3333, 0.4443], ["Ga", 0.6667, 0.6667, 0.4443], ["Ga", 0.8333, 1.0, 0.4443], ["Ga", 0.6667, 0.1667, 0.4443], ["Ga", 0.8333, 0.5, 0.4443], ["Ga", 0.0, 0.8333, 0.4443], ["Ga", 1.0, 0.3333, 0.4443], ["N", 0.0, 0.5, 0.4303], ["N", 0.1667, 0.8333, 0.4303], ["N", 0.0, 0.0, 0.4303], ["N", 0.1667, 0.3333, 0.4303], ["N", 0.3333, 0.6667, 0.4303], ["N", 0.3333, 0.1667, 0.4303], ["N", 0.5, 0.5, 0.4303], ["N", 0.6667, 0.8333, 0.4303], ["N", 0.5, 0.0, 0.4303], ["N", 0.6667, 0.3333, 0.4303], ["N", 0.8333, 0.6667, 0.4303], ["N", 0.8333, 0.1667, 0.4303], ["Ga", 0.0, 0.5, 0.3873], ["Ga", 0.1667, 0.8333, 0.3873], ["Ga", 0.0, 0.0, 0.3873], ["Ga", 0.1667, 0.3333, 0.3873], ["Ga", 0.3333, 0.6667, 0.3873], ["Ga", 0.3333, 0.1667, 0.3873], ["Ga", 0.5, 0.5, 0.3873], ["Ga", 0.6667, 0.8333, 0.3873], ["Ga", 0.5, 0.0, 0.3873], ["Ga", 0.6667, 0.3333, 0.3873], ["Ga", 0.8333, 0.6667, 0.3873], ["Ga", 0.8333, 0.1667, 0.3873], ["N", 0.1667, 0.6667, 0.3733], ["N", 0.3333, 1.0, 0.3733], ["N", 0.1667, 0.1667, 0.3733], ["N", 0.3333, 0.5, 0.3733], ["N", 0.5, 0.8333, 0.3733], ["N", 0.5, 0.3333, 0.3733], ["N", 0.6667, 0.6667, 0.3733], ["N", 0.8333, 1.0, 0.3733], ["N", 0.6667, 0.1667, 0.3733], ["N", 0.8333, 0.5, 0.3733], ["N", 0.0, 0.8333, 0.3733], ["N", 1.0, 0.3333, 0.3733], ["H", 0.3333, 1.0, 0.351], ["H", 0.1667, 0.1667, 0.351], ["H", 0.3333, 0.5, 0.351], ["H", 0.5, 0.8333, 0.351], ["H", 0.6667, 0.6667, 0.351], ["H", 0.6667, 0.1667, 0.351], ["H", 0.8333, 0.5, 0.351], ["H", 0.0, 0.8333, 0.351], ["H", 1.0, 0.3333, 0.351], ["Ga", 0.9966, 0.5013, 0.9991], ["Ga", 0.1685, 0.8337, 0.9992], ["Ga", 0.0013, 0.9999, 0.9995], ["Ga", 0.1634, 0.3367, 0.9995], ["Ga", 0.3364, 0.6662, 0.0001], ["Ga", 0.331, 0.1724, 0.9989], ["Ga", 0.4978, 0.499, 0.0041], ["Ga", 0.6662, 0.8329, 0.9993], ["Ga", 0.5005, 0.0006, 0.9987], ["Ga", 0.6656, 0.3331, 0.0003], ["Ga", 0.8335, 0.6661, 0.0022], ["Ga", 0.832, 0.1657, 0.9999], ["N", 0.1673, 0.6652, 0.0133], ["N", 0.3342, 0.0043, 0.0123], ["N", 0.1642, 0.1702, 0.0138], ["N", 0.3308, 0.4984, 0.0154], ["N", 0.5011, 0.8343, 0.0139], ["N", 0.499, 0.3314, 0.0147], ["N", 0.6669, 0.6694, 0.0148], ["N", 0.8335, 0.9978, 0.0136], ["N", 0.6654, 0.1666, 0.0139], ["N", 0.8317, 0.4993, 0.0149], ["N", 0.0015, 0.8328, 0.014], ["N", 0.9951, 0.3344, 0.0135], ["Ga", 0.1667, 0.6662, 0.0563], ["Ga", 0.3339, 0.0009, 0.0559], ["Ga", 0.1666, 0.1675, 0.0565], ["Ga", 0.3321, 0.4996, 0.0575], ["Ga", 0.5004, 0.8336, 0.0566], ["Ga", 0.4998, 0.3321, 0.0573], ["Ga", 0.6672, 0.668, 0.0575], ["Ga", 0.8335, 0.9995, 0.0565], ["Ga", 0.6665, 0.1664, 0.0566], ["Ga", 0.8333, 0.4994, 0.0572], ["Ga", 0.0009, 0.8338, 0.0568], ["Ga", 0.9993, 0.3336, 0.0565], ["N", 0.0, 0.5, 0.071], ["N", 0.1667, 0.8333, 0.071], ["N", 0.0, 0.0, 0.071], ["N", 0.1667, 0.3333, 0.071], ["N", 0.3333, 0.6667, 0.071], ["N", 0.3333, 0.1667, 0.071], ["N", 0.5, 0.5, 0.071], ["N", 0.6667, 0.8333, 0.071], ["N", 0.5, 0.0, 0.071], ["N", 0.6667, 0.3333, 0.071], ["N", 0.8333, 0.6667, 0.071], ["N", 0.8333, 0.1667, 0.071], ["Ga", 0.0, 0.5, 0.1139], ["Ga", 0.1667, 0.8333, 0.1139], ["Ga", 0.0, 0.0, 0.1139], ["Ga", 0.1667, 0.3333, 0.1139], ["Ga", 0.3333, 0.6667, 0.1139], ["Ga", 0.3333, 0.1667, 0.1139], ["Ga", 0.5, 0.5, 0.1139], ["Ga", 0.6667, 0.8333, 0.1139], ["Ga", 0.5, 0.0, 0.1139], ["Ga", 0.6667, 0.3333, 0.1139], ["Ga", 0.8333, 0.6667, 0.1139], ["Ga", 0.8333, 0.1667, 0.1139], ["N", 0.1667, 0.6667, 0.1279], ["N", 0.3333, 1.0, 0.1279], ["N", 0.1667, 0.1667, 0.1279], ["N", 0.3333, 0.5, 0.1279], ["N", 0.5, 0.8333, 0.1279], ["N", 0.5, 0.3333, 0.1279], ["N", 0.6667, 0.6667, 0.1279], ["N", 0.8333, 1.0, 0.1279], ["N", 0.6667, 0.1667, 0.1279], ["N", 0.8333, 0.5, 0.1279], ["N", 0.0, 0.8333, 0.1279], ["N", 1.0, 0.3333, 0.1279], ["Ga", 0.1667, 0.6667, 0.1708], ["Ga", 0.3333, 1.0, 0.1708], ["Ga", 0.1667, 0.1667, 0.1708], ["Ga", 0.3333, 0.5, 0.1708], ["Ga", 0.5, 0.8333, 0.1708], ["Ga", 0.5, 0.3333, 0.1708], ["Ga", 0.6667, 0.6667, 0.1708], ["Ga", 0.8333, 1.0, 0.1708], ["Ga", 0.6667, 0.1667, 0.1708], ["Ga", 0.8333, 0.5, 0.1708], ["Ga", 0.0, 0.8333, 0.1708], ["Ga", 1.0, 0.3333, 0.1708], ["N", 0.0, 0.5, 0.1848], ["N", 0.1667, 0.8333, 0.1848], ["N", 0.0, 0.0, 0.1848], ["N", 0.1667, 0.3333, 0.1848], ["N", 0.3333, 0.6667, 0.1848], ["N", 0.3333, 0.1667, 0.1848], ["N", 0.5, 0.5, 0.1848], ["N", 0.6667, 0.8333, 0.1848], ["N", 0.5, 0.0, 0.1848], ["N", 0.6667, 0.3333, 0.1848], ["N", 0.8333, 0.6667, 0.1848], ["N", 0.8333, 0.1667, 0.1848], ["Ga", 0.0, 0.5, 0.2277], ["Ga", 0.1667, 0.8333, 0.2277], ["Ga", 0.0, 0.0, 0.2277], ["Ga", 0.1667, 0.3333, 0.2277], ["Ga", 0.3333, 0.6667, 0.2277], ["Ga", 0.3333, 0.1667, 0.2277], ["Ga", 0.5, 0.5, 0.2277], ["Ga", 0.6667, 0.8333, 0.2277], ["Ga", 0.5, 0.0, 0.2277], ["Ga", 0.6667, 0.3333, 0.2277], ["Ga", 0.8333, 0.6667, 0.2277], ["Ga", 0.8333, 0.1667, 0.2277], ["N", 0.1667, 0.6667, 0.2418], ["N", 0.3333, 1.0, 0.2418], ["N", 0.1667, 0.1667, 0.2418], ["N", 0.3333, 0.5, 0.2418], ["N", 0.5, 0.8333, 0.2418], ["N", 0.5, 0.3333, 0.2418], ["N", 0.6667, 0.6667, 0.2418], ["N", 0.8333, 1.0, 0.2418], ["N", 0.6667, 0.1667, 0.2418], ["N", 0.8333, 0.5, 0.2418], ["N", 0.0, 0.8333, 0.2418], ["N", 1.0, 0.3333, 0.2418], ["H", 0.3333, 1.0, 0.2641], ["H", 0.1667, 0.1667, 0.2641], ["H", 0.3333, 0.5, 0.2641], ["H", 0.5, 0.8333, 0.2641], ["H", 0.6667, 0.6667, 0.2641], ["H", 0.6667, 0.1667, 0.2641], ["H", 0.8333, 0.5, 0.2641], ["H", 0.0, 0.8333, 0.2641], ["H", 1.0, 0.3333, 0.2641], ["O", 0.1561, 0.4875, 0.7005], ["O", 0.7797, 0.7702, 0.8215], ["Ti", 0.1333, 0.1929, 0.7874], ["Ti", 0.9792, 0.82, 0.6773], ["O", 0.2606, 0.2232, 0.859], ["O", 0.2948, 0.9922, 0.7765], ["O", 0.9862, 0.9631, 0.8592], ["O", 0.5118, 0.5061, 0.9636], ["Ti", 0.3305, 0.5007, 0.6787], ["Ti", 0.2616, 0.5141, 0.9362], ["O", 0.0415, 0.1698, 0.8279], ["O", 0.0275, 0.4567, 0.8317], ["O", 0.36, 0.4407, 0.9155], ["O", 0.8196, 0.307, 0.7953], ["O", 0.8092, 0.3562, 0.9068], ["Ti", 0.1656, 0.0721, 0.9331], ["O", 0.9711, 0.5308, 0.9589], ["O", 0.3715, 0.6556, 0.6533], ["Ti", 0.4366, 0.1804, 0.7853], ["O", 0.1802, 0.6026, 0.9158], ["Ti", 0.8076, 0.2189, 0.8851], ["N", 0.6397, 0.5023, 0.9179], ["Ti", 0.1508, 0.9638, 0.7477], ["O", 0.8068, 0.65, 0.9614], ["O", 0.0221, 0.9919, 0.7924], ["O", 0.8574, 0.1604, 0.6554], ["Ti", 0.9906, 0.3373, 0.679], ["O", 0.3245, 0.2623, 0.8001], ["O", 0.3664, 0.9998, 0.8558], ["O", 0.8993, 0.6642, 0.6509], ["O", 0.9693, 0.2337, 0.8712], ["O", 0.6086, 0.3908, 0.7926], ["O", 0.9845, 0.6663, 0.7954], ["Ti", 0.3197, 0.9822, 0.6796], ["O", 0.3777, 0.1658, 0.6567], ["Ti", 0.1595, 0.1645, 0.7078], ["O", 0.948, 0.4485, 0.6544], ["Ti", 0.3796, 0.6243, 0.8268], ["Ti", 0.6696, 0.3318, 0.8251], ["O", 0.7621, 0.2422, 0.8475], ["Ti", 0.4541, 0.3629, 0.9306], ["O", 0.997, 0.5111, 0.7493], ["Ti", 0.6344, 0.2219, 0.7186], ["O", 0.5102, 0.9261, 0.7727], ["O", 0.1602, 0.3733, 0.6545], ["O", 0.7785, 0.5809, 0.7506], ["Al", 0.9665, 0.6539, 0.7573], ["N", 0.6307, 0.3902, 0.7068], ["Al", 0.078, 0.1517, 0.8691], ["O", 0.6708, 0.3448, 0.96], ["O", 0.9523, 0.9458, 0.6538], ["O", 0.4723, 0.4889, 0.7483], ["Al", 0.3795, 0.3674, 0.8345], ["O", 0.4727, 0.6673, 0.792], ["O", 0.6727, 0.8259, 0.9559], ["Ti", 0.0896, 0.6778, 0.9346], ["Al", 0.4918, 0.3378, 0.6753], ["Ti", 0.5982, 0.4297, 0.7498], ["N", 0.5201, 0.2268, 0.7502], ["Ti", 0.2916, 0.813, 0.8504], ["O", 0.0889, 0.7461, 0.8576], ["Ti", 0.9899, 0.8057, 0.8828], ["O", 0.3117, 0.6756, 0.7498], ["O", 0.2676, 0.4433, 0.8277], ["N", 0.1731, 0.9884, 0.7049], ["O", 0.3614, 0.6539, 0.9607], ["O", 0.1783, 0.824, 0.9592], ["Ti", 0.7857, 0.4678, 0.9331], ["Ti", 0.9398, 0.2711, 0.8239], ["Ti", 0.6655, 0.0784, 0.7852], ["O", 0.8835, 0.9076, 0.7045], ["O", 0.4878, 0.0946, 0.6992], ["Ti", 0.4931, 0.8232, 0.6794], ["O", 0.1539, 0.3775, 0.9607], ["Ti", 0.6615, 0.644, 0.9435], ["O", 0.9651, 0.8198, 0.749], ["O", 0.5288, 0.9899, 0.9592], ["O", 0.3895, 0.7319, 0.8609], ["Ti", 0.9007, 0.9608, 0.821], ["O", 0.8175, 0.133, 0.9603], ["N", 0.5233, 0.3146, 0.8474], ["O", 0.9434, 0.6543, 0.9106], ["O", 0.5132, 0.5543, 0.8425], ["O", 0.6625, 0.8557, 0.6547], ["N", 0.1649, 0.1444, 0.7478], ["O", 0.1591, 0.7757, 0.7486], ["O", 0.8397, 0.3409, 0.7019], ["Ti", 0.9186, 0.3297, 0.7607], ["O", 0.1282, 0.9207, 0.9062], ["Ti", 0.8153, 0.4954, 0.6821], ["O", 0.7419, 0.1665, 0.7486], ["Ti", 0.1684, 0.6539, 0.7166], ["O", 0.4047, 0.1998, 0.908], ["O", 0.4503, 0.9368, 0.6535], ["Ti", 0.8113, 0.9978, 0.6797], ["O", 0.0009, 0.1825, 0.6991], ["O", 0.4652, 0.468, 0.6556], ["O", 0.7898, 0.7211, 0.8786], ["O", 0.8061, 0.5251, 0.8393], ["O", 0.6551, 0.9625, 0.6995], ["Ti", 0.4742, 0.6539, 0.7523], ["Ti", 0.675, 0.9967, 0.9418], ["O", 0.3229, 0.2074, 0.9589], ["Ti", 0.7947, 0.753, 0.7298], ["O", 0.6589, 0.7765, 0.7454], ["Ti", 0.7036, 0.6243, 0.8466], ["O", 0.0171, 0.6506, 0.6999], ["O", 0.1063, 0.1487, 0.9078], ["O", 0.4476, 0.6536, 0.7033], ["O", 0.6641, 0.3866, 0.6539], ["O", 0.7839, 0.0426, 0.8088], ["O", 0.798, 0.6612, 0.6958], ["O", 0.0339, 0.0006, 0.9602], ["N", 0.2675, 0.7356, 0.813], ["O", 0.5572, 0.1378, 0.8064], ["Ti", 0.315, 0.8143, 0.7752], ["O", 0.3236, 0.323, 0.6964], ["Ti", 0.9985, 0.6029, 0.8287], ["Ti", 0.3892, 0.167, 0.8693], ["O", 0.3144, 0.8092, 0.6972], ["O", 0.1603, 0.8728, 0.6544], ["O", 0.6982, 0.0503, 0.9026], ["N", 0.0376, 0.2893, 0.7803]]}, "structure_after_r2scan": {"lattice_angstrom": [[9.567, 5.524, 0.0], [-9.567, 5.524, 0.0], [0.0, 0.0, 45.615]], "sites_fractional": [["Ga", 0.9963, 0.4972, 0.6152], ["Ga", 0.1656, 0.8354, 0.6153], ["Ga", 0.9974, 0.9954, 0.6146], ["Ga", 0.1667, 0.3367, 0.6152], ["Ga", 0.3371, 0.6661, 0.6142], ["Ga", 0.3388, 0.1661, 0.6168], ["Ga", 0.4985, 0.4986, 0.6154], ["Ga", 0.6681, 0.8345, 0.6147], ["Ga", 0.4974, 0.9947, 0.6151], ["Ga", 0.6684, 0.3391, 0.6153], ["Ga", 0.8389, 0.6657, 0.6132], ["Ga", 0.8357, 0.1671, 0.6152], ["N", 0.1669, 0.6665, 0.603], ["N", 0.334, 1.0, 0.6009], ["N", 0.1685, 0.1666, 0.6037], ["N", 0.3341, 0.4989, 0.6002], ["N", 0.502, 0.8325, 0.6], ["N", 0.4995, 0.3332, 0.6009], ["N", 0.6685, 0.666, 0.6024], ["N", 0.8339, 0.0007, 0.6005], ["N", 0.666, 0.1671, 0.6032], ["N", 0.8339, 0.4982, 0.5994], ["N", 0.002, 0.8344, 0.5994], ["N", 0.9998, 0.3328, 0.6004], ["Ga", 0.1665, 0.6667, 0.5589], ["Ga", 0.3334, 0.0003, 0.5584], ["Ga", 0.1675, 0.1669, 0.5593], ["Ga", 0.3335, 0.4997, 0.558], ["Ga", 0.5004, 0.8334, 0.5578], ["Ga", 0.4997, 0.3331, 0.5584], ["Ga", 0.6666, 0.6664, 0.5587], ["Ga", 0.8335, 0.0003, 0.5581], ["Ga", 0.6666, 0.1669, 0.5591], ["Ga", 0.8334, 0.4994, 0.5575], ["Ga", 0.0006, 0.8337, 0.5575], ["Ga", 0.0, 0.3333, 0.5581], ["N", 0.0, 0.5, 0.5441], ["N", 0.1667, 0.8333, 0.5441], ["N", 0.0, 0.0, 0.5441], ["N", 0.1667, 0.3333, 0.5441], ["N", 0.3333, 0.6667, 0.5441], ["N", 0.3333, 0.1667, 0.5441], ["N", 0.5, 0.5, 0.5441], ["N", 0.6667, 0.8333, 0.5441], ["N", 0.5, 0.0, 0.5441], ["N", 0.6667, 0.3333, 0.5441], ["N", 0.8333, 0.6667, 0.5441], ["N", 0.8333, 0.1667, 0.5441], ["Ga", 0.0, 0.5, 0.5012], ["Ga", 0.1667, 0.8333, 0.5012], ["Ga", 0.0, 0.0, 0.5012], ["Ga", 0.1667, 0.3333, 0.5012], ["Ga", 0.3333, 0.6667, 0.5012], ["Ga", 0.3333, 0.1667, 0.5012], ["Ga", 0.5, 0.5, 0.5012], ["Ga", 0.6667, 0.8333, 0.5012], ["Ga", 0.5, 0.0, 0.5012], ["Ga", 0.6667, 0.3333, 0.5012], ["Ga", 0.8333, 0.6667, 0.5012], ["Ga", 0.8333, 0.1667, 0.5012], ["N", 0.1667, 0.6667, 0.4872], ["N", 0.3333, 1.0, 0.4872], ["N", 0.1667, 0.1667, 0.4872], ["N", 0.3333, 0.5, 0.4872], ["N", 0.5, 0.8333, 0.4872], ["N", 0.5, 0.3333, 0.4872], ["N", 0.6667, 0.6667, 0.4872], ["N", 0.8333, 1.0, 0.4872], ["N", 0.6667, 0.1667, 0.4872], ["N", 0.8333, 0.5, 0.4872], ["N", 0.0, 0.8333, 0.4872], ["N", 1.0, 0.3333, 0.4872], ["Ga", 0.1667, 0.6667, 0.4443], ["Ga", 0.3333, 1.0, 0.4443], ["Ga", 0.1667, 0.1667, 0.4443], ["Ga", 0.3333, 0.5, 0.4443], ["Ga", 0.5, 0.8333, 0.4443], ["Ga", 0.5, 0.3333, 0.4443], ["Ga", 0.6667, 0.6667, 0.4443], ["Ga", 0.8333, 1.0, 0.4443], ["Ga", 0.6667, 0.1667, 0.4443], ["Ga", 0.8333, 0.5, 0.4443], ["Ga", 0.0, 0.8333, 0.4443], ["Ga", 1.0, 0.3333, 0.4443], ["N", 0.0, 0.5, 0.4303], ["N", 0.1667, 0.8333, 0.4303], ["N", 0.0, 0.0, 0.4303], ["N", 0.1667, 0.3333, 0.4303], ["N", 0.3333, 0.6667, 0.4303], ["N", 0.3333, 0.1667, 0.4303], ["N", 0.5, 0.5, 0.4303], ["N", 0.6667, 0.8333, 0.4303], ["N", 0.5, 0.0, 0.4303], ["N", 0.6667, 0.3333, 0.4303], ["N", 0.8333, 0.6667, 0.4303], ["N", 0.8333, 0.1667, 0.4303], ["Ga", 0.0, 0.5, 0.3873], ["Ga", 0.1667, 0.8333, 0.3873], ["Ga", 0.0, 0.0, 0.3873], ["Ga", 0.1667, 0.3333, 0.3873], ["Ga", 0.3333, 0.6667, 0.3873], ["Ga", 0.3333, 0.1667, 0.3873], ["Ga", 0.5, 0.5, 0.3873], ["Ga", 0.6667, 0.8333, 0.3873], ["Ga", 0.5, 0.0, 0.3873], ["Ga", 0.6667, 0.3333, 0.3873], ["Ga", 0.8333, 0.6667, 0.3873], ["Ga", 0.8333, 0.1667, 0.3873], ["N", 0.1667, 0.6667, 0.3733], ["N", 0.3333, 1.0, 0.3733], ["N", 0.1667, 0.1667, 0.3733], ["N", 0.3333, 0.5, 0.3733], ["N", 0.5, 0.8333, 0.3733], ["N", 0.5, 0.3333, 0.3733], ["N", 0.6667, 0.6667, 0.3733], ["N", 0.8333, 1.0, 0.3733], ["N", 0.6667, 0.1667, 0.3733], ["N", 0.8333, 0.5, 0.3733], ["N", 0.0, 0.8333, 0.3733], ["N", 1.0, 0.3333, 0.3733], ["H", 0.3333, 1.0, 0.351], ["H", 0.1667, 0.1667, 0.351], ["H", 0.3333, 0.5, 0.351], ["H", 0.5, 0.8333, 0.351], ["H", 0.6667, 0.6667, 0.351], ["H", 0.6667, 0.1667, 0.351], ["H", 0.8333, 0.5, 0.351], ["H", 0.0, 0.8333, 0.351], ["H", 1.0, 0.3333, 0.351], ["Ga", 0.9962, 0.5013, 1.0], ["Ga", 0.1695, 0.8331, 0.9987], ["Ga", 0.0015, 0.0008, 1.0], ["Ga", 0.1644, 0.3365, 1.0], ["Ga", 0.3362, 0.6659, 1.0], ["Ga", 0.3311, 0.1731, 0.9987], ["Ga", 0.4996, 0.5012, 0.0038], ["Ga", 0.6669, 0.8345, 0.9992], ["Ga", 0.5008, 0.001, 0.9988], ["Ga", 0.6643, 0.3338, 0.0001], ["Ga", 0.8342, 0.6673, 0.0021], ["Ga", 0.8326, 0.1665, 0.0], ["N", 0.1674, 0.6651, 0.0136], ["N", 0.3342, 0.0046, 0.0121], ["N", 0.165, 0.1699, 0.0141], ["N", 0.3321, 0.4991, 0.0153], ["N", 0.5012, 0.8345, 0.0138], ["N", 0.4986, 0.3326, 0.0146], ["N", 0.6685, 0.6712, 0.0149], ["N", 0.8338, 0.999, 0.0137], ["N", 0.666, 0.1683, 0.0137], ["N", 0.8306, 0.4994, 0.0148], ["N", 0.0031, 0.8337, 0.0137], ["N", 0.9963, 0.3349, 0.0137], ["Ga", 0.1668, 0.6664, 0.0564], ["Ga", 0.3338, 0.0009, 0.0558], ["Ga", 0.1667, 0.1675, 0.0567], ["Ga", 0.3324, 0.4998, 0.0574], ["Ga", 0.5003, 0.8335, 0.0565], ["Ga", 0.4997, 0.3323, 0.0572], ["Ga", 0.6673, 0.6683, 0.0574], ["Ga", 0.8334, 0.9996, 0.0566], ["Ga", 0.6665, 0.1668, 0.0565], ["Ga", 0.8329, 0.4994, 0.0572], ["Ga", 0.0011, 0.8338, 0.0567], ["Ga", 0.9994, 0.3336, 0.0566], ["N", 0.0, 0.5, 0.071], ["N", 0.1667, 0.8333, 0.071], ["N", 0.0, 0.0, 0.071], ["N", 0.1667, 0.3333, 0.071], ["N", 0.3333, 0.6667, 0.071], ["N", 0.3333, 0.1667, 0.071], ["N", 0.5, 0.5, 0.071], ["N", 0.6667, 0.8333, 0.071], ["N", 0.5, 0.0, 0.071], ["N", 0.6667, 0.3333, 0.071], ["N", 0.8333, 0.6667, 0.071], ["N", 0.8333, 0.1667, 0.071], ["Ga", 0.0, 0.5, 0.1139], ["Ga", 0.1667, 0.8333, 0.1139], ["Ga", 0.0, 0.0, 0.1139], ["Ga", 0.1667, 0.3333, 0.1139], ["Ga", 0.3333, 0.6667, 0.1139], ["Ga", 0.3333, 0.1667, 0.1139], ["Ga", 0.5, 0.5, 0.1139], ["Ga", 0.6667, 0.8333, 0.1139], ["Ga", 0.5, 0.0, 0.1139], ["Ga", 0.6667, 0.3333, 0.1139], ["Ga", 0.8333, 0.6667, 0.1139], ["Ga", 0.8333, 0.1667, 0.1139], ["N", 0.1667, 0.6667, 0.1279], ["N", 0.3333, 1.0, 0.1279], ["N", 0.1667, 0.1667, 0.1279], ["N", 0.3333, 0.5, 0.1279], ["N", 0.5, 0.8333, 0.1279], ["N", 0.5, 0.3333, 0.1279], ["N", 0.6667, 0.6667, 0.1279], ["N", 0.8333, 1.0, 0.1279], ["N", 0.6667, 0.1667, 0.1279], ["N", 0.8333, 0.5, 0.1279], ["N", 0.0, 0.8333, 0.1279], ["N", 1.0, 0.3333, 0.1279], ["Ga", 0.1667, 0.6667, 0.1708], ["Ga", 0.3333, 1.0, 0.1708], ["Ga", 0.1667, 0.1667, 0.1708], ["Ga", 0.3333, 0.5, 0.1708], ["Ga", 0.5, 0.8333, 0.1708], ["Ga", 0.5, 0.3333, 0.1708], ["Ga", 0.6667, 0.6667, 0.1708], ["Ga", 0.8333, 1.0, 0.1708], ["Ga", 0.6667, 0.1667, 0.1708], ["Ga", 0.8333, 0.5, 0.1708], ["Ga", 0.0, 0.8333, 0.1708], ["Ga", 1.0, 0.3333, 0.1708], ["N", 0.0, 0.5, 0.1848], ["N", 0.1667, 0.8333, 0.1848], ["N", 0.0, 0.0, 0.1848], ["N", 0.1667, 0.3333, 0.1848], ["N", 0.3333, 0.6667, 0.1848], ["N", 0.3333, 0.1667, 0.1848], ["N", 0.5, 0.5, 0.1848], ["N", 0.6667, 0.8333, 0.1848], ["N", 0.5, 0.0, 0.1848], ["N", 0.6667, 0.3333, 0.1848], ["N", 0.8333, 0.6667, 0.1848], ["N", 0.8333, 0.1667, 0.1848], ["Ga", 0.0, 0.5, 0.2277], ["Ga", 0.1667, 0.8333, 0.2277], ["Ga", 0.0, 0.0, 0.2277], ["Ga", 0.1667, 0.3333, 0.2277], ["Ga", 0.3333, 0.6667, 0.2277], ["Ga", 0.3333, 0.1667, 0.2277], ["Ga", 0.5, 0.5, 0.2277], ["Ga", 0.6667, 0.8333, 0.2277], ["Ga", 0.5, 0.0, 0.2277], ["Ga", 0.6667, 0.3333, 0.2277], ["Ga", 0.8333, 0.6667, 0.2277], ["Ga", 0.8333, 0.1667, 0.2277], ["N", 0.1667, 0.6667, 0.2418], ["N", 0.3333, 1.0, 0.2418], ["N", 0.1667, 0.1667, 0.2418], ["N", 0.3333, 0.5, 0.2418], ["N", 0.5, 0.8333, 0.2418], ["N", 0.5, 0.3333, 0.2418], ["N", 0.6667, 0.6667, 0.2418], ["N", 0.8333, 1.0, 0.2418], ["N", 0.6667, 0.1667, 0.2418], ["N", 0.8333, 0.5, 0.2418], ["N", 0.0, 0.8333, 0.2418], ["N", 1.0, 0.3333, 0.2418], ["H", 0.3333, 1.0, 0.2641], ["H", 0.1667, 0.1667, 0.2641], ["H", 0.3333, 0.5, 0.2641], ["H", 0.5, 0.8333, 0.2641], ["H", 0.6667, 0.6667, 0.2641], ["H", 0.6667, 0.1667, 0.2641], ["H", 0.8333, 0.5, 0.2641], ["H", 0.0, 0.8333, 0.2641], ["H", 1.0, 0.3333, 0.2641], ["O", 0.1616, 0.4931, 0.7005], ["O", 0.7836, 0.7867, 0.8247], ["Ti", 0.1386, 0.2045, 0.7882], ["Ti", 0.9839, 0.8202, 0.6774], ["O", 0.2658, 0.241, 0.8617], ["O", 0.3061, 0.003, 0.7766], ["O", 0.9948, 0.9804, 0.8599], ["O", 0.5228, 0.5171, 0.9636], ["Ti", 0.3349, 0.5062, 0.679], ["Ti", 0.263, 0.5025, 0.9362], ["O", 0.0516, 0.1879, 0.8287], ["O", 0.0314, 0.4696, 0.8342], ["O", 0.3692, 0.4354, 0.9165], ["O", 0.8266, 0.3237, 0.7967], ["O", 0.8176, 0.3684, 0.9081], ["Ti", 0.159, 0.0911, 0.934], ["O", 0.968, 0.5236, 0.9597], ["O", 0.3754, 0.66, 0.6535], ["Ti", 0.4416, 0.192, 0.7863], ["O", 0.1741, 0.5797, 0.9154], ["Ti", 0.8061, 0.2278, 0.8861], ["N", 0.6523, 0.5156, 0.9169], ["Ti", 0.162, 0.9724, 0.7482], ["O", 0.8131, 0.6554, 0.9612], ["O", 0.0233, 0.0052, 0.7934], ["O", 0.8629, 0.1649, 0.6556], ["Ti", 0.996, 0.3413, 0.6792], ["O", 0.327, 0.2704, 0.802], ["O", 0.368, 0.0091, 0.8561], ["O", 0.9005, 0.6666, 0.6508], ["O", 0.9649, 0.2408, 0.8707], ["O", 0.6097, 0.4009, 0.7934], ["O", 0.9922, 0.6703, 0.7972], ["Ti", 0.328, 0.9864, 0.6801], ["O", 0.3825, 0.1701, 0.6571], ["Ti", 0.1669, 0.1713, 0.7086], ["O", 0.9532, 0.4531, 0.6544], ["Ti", 0.3917, 0.6392, 0.8277], ["Ti", 0.6692, 0.342, 0.8264], ["O", 0.762, 0.2565, 0.8488], ["Ti", 0.4705, 0.3659, 0.9316], ["O", 0.0096, 0.5257, 0.7486], ["Ti", 0.6414, 0.2308, 0.7191], ["O", 0.5242, 0.9407, 0.7729], ["O", 0.1638, 0.3766, 0.6547], ["O", 0.7897, 0.5879, 0.7516], ["Al", 0.9778, 0.6652, 0.7591], ["N", 0.6347, 0.3959, 0.7072], ["Al", 0.0818, 0.167, 0.8698], ["O", 0.6593, 0.3509, 0.9596], ["O", 0.9565, 0.949, 0.6541], ["O", 0.4756, 0.4919, 0.7491], ["Al", 0.3838, 0.3791, 0.8362], ["O", 0.4859, 0.678, 0.7926], ["O", 0.6746, 0.8311, 0.9562], ["Ti", 0.0953, 0.6648, 0.9356], ["Al", 0.4954, 0.3425, 0.6756], ["Ti", 0.6068, 0.4397, 0.7507], ["N", 0.5313, 0.2367, 0.7513], ["Ti", 0.2976, 0.8234, 0.8502], ["O", 0.0948, 0.7589, 0.8582], ["Ti", 0.0011, 0.8219, 0.8848], ["O", 0.3228, 0.685, 0.7502], ["O", 0.2776, 0.4593, 0.828], ["N", 0.1848, 0.9996, 0.7059], ["O", 0.3536, 0.6467, 0.9606], ["O", 0.1827, 0.8142, 0.9591], ["Ti", 0.7888, 0.4765, 0.9343], ["Ti", 0.9429, 0.2834, 0.8259], ["Ti", 0.6746, 0.0955, 0.7858], ["O", 0.8921, 0.9105, 0.7048], ["O", 0.4949, 0.1015, 0.7], ["Ti", 0.5017, 0.828, 0.6798], ["O", 0.157, 0.3644, 0.9607], ["Ti", 0.6695, 0.6539, 0.9429], ["O", 0.9749, 0.8294, 0.7508], ["O", 0.5285, 0.9924, 0.9593], ["O", 0.3925, 0.7413, 0.8621], ["Ti", 0.9082, 0.9783, 0.8227], ["O", 0.8173, 0.1368, 0.9604], ["N", 0.5191, 0.3161, 0.8476], ["O", 0.9643, 0.6714, 0.9119], ["O", 0.5201, 0.5653, 0.8456], ["O", 0.6678, 0.8588, 0.655], ["N", 0.174, 0.1528, 0.7486], ["O", 0.1684, 0.7851, 0.7491], ["O", 0.8463, 0.3496, 0.7017], ["Ti", 0.9264, 0.3459, 0.7625], ["O", 0.1384, 0.9521, 0.9063], ["Ti", 0.8199, 0.4992, 0.6818], ["O", 0.7564, 0.1827, 0.7493], ["Ti", 0.1743, 0.6602, 0.717], ["O", 0.4341, 0.2125, 0.9082], ["O", 0.4578, 0.9433, 0.6541], ["Ti", 0.8209, 0.0022, 0.6799], ["O", 0.0048, 0.1845, 0.699], ["O", 0.4692, 0.4721, 0.6557], ["O", 0.8031, 0.7437, 0.8825], ["O", 0.8021, 0.5386, 0.8417], ["O", 0.6635, 0.9663, 0.6998], ["Ti", 0.4824, 0.6599, 0.7531], ["Ti", 0.675, 0.0012, 0.9418], ["O", 0.3241, 0.21, 0.9587], ["Ti", 0.8056, 0.7592, 0.7308], ["O", 0.6678, 0.7803, 0.7457], ["Ti", 0.711, 0.6455, 0.8503], ["O", 0.0326, 0.6659, 0.6985], ["O", 0.1016, 0.1708, 0.909], ["O", 0.4541, 0.6588, 0.7033], ["O", 0.6678, 0.3896, 0.6543], ["O", 0.7926, 0.064, 0.8107], ["O", 0.808, 0.6641, 0.6969], ["O", 0.0272, 0.0034, 0.9603], ["N", 0.2867, 0.7526, 0.8129], ["O", 0.5627, 0.1496, 0.8073], ["Ti", 0.3295, 0.8269, 0.7749], ["O", 0.3299, 0.3303, 0.6968], ["Ti", 0.9918, 0.6086, 0.8316], ["Ti", 0.3868, 0.1725, 0.8706], ["O", 0.3244, 0.8183, 0.6981], ["O", 0.1655, 0.8776, 0.6549], ["O", 0.6973, 0.0587, 0.9029], ["N", 0.0441, 0.3031, 0.7815]]}, "definitions": "The barrier for holes is the channel's valence edge less the insulator's, and that for electrons is the insulator's conduction edge less the channel's. By our own rule, the glass's valence edge passes over one filled level for every 20 anions, which in oxides usually puts it 0.2 to 0.7 eV under the highest, and with nitrogen can put it further. Its conduction edge passes over up to as many empty levels that are spread over fewer than ten atoms.", "run_times": ["r²SCAN and HSE06 on the channel's crystal (4 atoms): 11 s on 16 vCPUs (Intel Xeon).", "melt, quench and vibrations of the glass with PET-MAD, 6 runs (108 atoms): 2,006 to 2,192 s each on 4 vCPUs (AMD EPYC).", "r²SCAN relaxation of the glass in the DFT code, 6 runs (108 atoms): 226 to 893 s each on 16 vCPUs (AMD EPYC, Intel Xeon).", "levels of the glass in the DFT code, once with HSE06 and twice with dielectric-dependent PBE0, 6 runs (108 atoms): 317 to 508 s each on 16 vCPUs (AMD EPYC).", "melt and quench of the insulator on the channel with PET-MAD, 10 runs (291 atoms): 757 to 1,896 s each on 16 vCPUs (AMD EPYC, Intel Xeon).", "r²SCAN relaxation of the stack in the DFT code, 10 runs (381 atoms): 476 to 1,617 s each on 16 vCPUs (Intel Xeon)."]}